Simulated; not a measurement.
{"material": "Hf0.5Zr0.5O2 with La on 6.25% of the cation sites, Sc on 6.25% of the cation sites and compensating vacancies on 3.12% of the O sites, stress-free", "series": ["Hf0.5Zr0.5O2 with 2 La on cation sites, 2 X on cation sites and 2 anion vacancies, in a cell of 32 formula units, stress-free: the element X changes", "Hf0.5Zr0.5O2 with n La on cation sites, n Sc on cation sites and n anion vacancies, in a cell of 32 formula units, stress-free: the number n changes", "Fluorite oxides with 2 La on cation sites, 2 Sc on cation sites and 2 anion vacancies, in a cell of 32 formula units, stress-free: the host changes", "Hf0.5Zr0.5O2 with 2 X on cation sites, 2 Sc on cation sites and 2 anion vacancies, in a cell of 32 formula units, stress-free: the element X changes"], "method": "Plane-wave PAW DFT in our DFT code, with static nuclei, in a neutral periodic cell of 32 formula units, Hf14Zr14La2Sc2O62. Structures were searched with the learned potential PET-MAD, which also proposed the steps, and relaxed on r²SCAN+rVV10's forces at the k-point (¼, ¼, ¼). Values in r²SCAN, PBEsol and LDA are each relaxed again in that functional, on its own lattice, and HSE06's are single points on the r²SCAN+rVV10 structures. Energies, gaps and charges are taken on four k-points that include Γ, after a search for lower electronic states, which also tries spin in the main method, and in the others if the gap is narrow. A gap is between the last filled and the first empty level there, a defect's included. The smooth cutoff is centred at 570 eV, or 510 eV in HSE06. The cell's edges are free and its angles held. The polar phase's long axis is a, its polar and spacer layers alternate along b, and its polar axis is c. Space groups are those of the pure oxides. The starting state was tested for a plateau by relaxing its atoms further, towards 0.001 eV/Å, and then its cell if they moved, and any fall of over 0.5 meV per formula unit was kept. The reversed states and any minimum on a route weren't tested so. The cations are in one fixed quasi-random arrangement. Coordinations are Hoppe's effective ones, with their weighted bond lengths. The dopants' and vacancies' sites aren't searched again in the reversed state, so it can differ in energy. Uniform reversal is a climbing elastic band on which the rows of anions along c are held in step, as is the ions' net shift along a and b. The atoms are otherwise free. A barrier is its top over the starting state. That top wasn't tested for a second unstable direction, so a lower way may lie beside it. The polarisation is half the charge that a reversal moves along c, by Berry phases. Those phases, and the images' and the reversed state's energies, are at (¼, ¼, ¼). The steepest slope is the field along c at which the band's own path would run downhill throughout. Nothing is relaxed in a field, so it only estimates the intrinsic coercive field. Real films switch by nuclei and moving walls, at lower fields. The free path holds no atoms, and its barrier depends on the cell's size. It was searched with PET-MAD, on which its way between the saddles rests. The other methods have only the saddle that is highest in the main one.", "known_errors": ["The checks against measurements give mean differences, for r²SCAN+rVV10 unless another method is named. Our marks were set beforehand. A value's is in brackets, and changes between compositions or stresses have to be within 50% of their size, with 80% going the right way.", "The polarisation by the tetragonal route, against spontaneous ones inferred from Y-doped HfO2 films: 12% off on 3 values (mark 20%). This met our marks.", "That polarisation, against √3 times the remanent one of (111) HfO2 films with Ce, Y or Zr: 2.1 times as large on 5 values (mark 20%); the changes are 46% off; 2 of 2 go the right way. This missed our marks. A remanent value counts only the part of a film that is polar and switches.", "The steepest slope of a uniform reversal's energy against its polarisation, on the route where it's least, against the coercive fields along c of (111) HfO2 films with Ce, Y or Zr: 7.7 times as large on 5 values (mark 50%). This missed our marks. Films switch by nuclei and moving walls.", "Barriers have no measured values. Other dopants weren't checked, nor the effects of vacancies or strain.", "VASP's r²SCAN+rVV10 differs by 4% on 22 barriers (of 74 meV per formula unit on average).", "In undoped crystals, on 24 barriers (of 106 meV per formula unit on average), the differences from the RPA are 5% for r²SCAN+rVV10, 7% for r²SCAN, 5% for PBEsol, 9% for LDA and 12% for HSE06.", "The free path is searched twice, the second time harder, and the lower sound one is kept. ", "Our DFT code warns that the Berry phases' mesh is coarse, but 2×2×4 k-points changed 15 polarisations by 0.3% at most.", "Another quasi-random arrangement of the dopants changed 48 uniform barriers by 11% on average, and 37 meV per formula unit at most."], "doubts": ["Some of these results are doubtful; see the notes after them."], "starting_state": {"r²SCAN+rVV10": {"a_b_c_A": [5.237, 5.08, 5.127], "volume_per_cation_site_A3": 34.1, "by_element": {"La": {"coordination": 7.5, "bond_A": 2.435, "bader_charge_e": 2.15}, "Hf": {"coordination": 6.6, "bond_A": 2.13, "bader_charge_e": 2.72}, "Zr": {"coordination": 6.5, "bond_A": 2.138, "bader_charge_e": 2.68}, "Sc": {"coordination": 6.4, "bond_A": 2.154, "bader_charge_e": 2.13}, "O": {"coordination": 3.3, "bond_A": 2.144, "bader_charge_e": -1.36}}, "mean_anion_shifts_from_fluorite_A": {"tetragonal_along_a": 0.286, "polar_along_c": 0.198, "antipolar_along_c": 0.194}}, "gap_eV": {"r²SCAN+rVV10": 4.24, "HSE06": 5.38}}, "uniform_reversal": {"by the tetragonal structure": {"motion": "The threefold oxygens go back through their fluorite sites, and the same layers end polar.", "no_band_to_a_reversed_state": "In r²SCAN+rVV10 the reversed state relaxed to a structure nearer to the tetragonal phase. It ended 0.39 Å rms from the pure tetragonal phase, with 4 atoms over 0.7 Å from its sites, and 21% of the way to the polar phase.", "r²SCAN+rVV10": {"tetragonal_minimum": "a distorted one, in which only 33% of the Hf and Zr that could have eight bonds keep them", "anions'_mean_travel_against_the_cations_A": 0.162, "effective_charge_of_an_anion_over_that_travel_e": -2.02, "images": {"charge_switched_uC_per_cm2": [0.0, 4.9, 9.5, 13.9, 20.6, 25.8, 29.9], "energy_meV_per_formula_unit": [0.0, 6.8, 18.4, 23.4, 13.4, -1.2, -8.4], "largest_force_left_eV_per_A": 0.03}}, "top": {"r²SCAN+rVV10": {"a_b_c_A": [5.191, 5.105, 5.137], "volume_per_cation_site_A3": 34.03, "by_element": {"La": {"coordination": 7.7, "bond_A": 2.442, "bader_charge_e": 2.15}, "Hf": {"coordination": 6.3, "bond_A": 2.118, "bader_charge_e": 2.72}, "Zr": {"coordination": 6.6, "bond_A": 2.15, "bader_charge_e": 2.69}, "Sc": {"coordination": 6.4, "bond_A": 2.153, "bader_charge_e": 2.13}, "O": {"coordination": 3.3, "bond_A": 2.144, "bader_charge_e": -1.36}}, "mean_anion_shifts_from_fluorite_A": {"tetragonal_along_a": 0.245, "polar_along_c": 0.117, "antipolar_along_c": 0.084}}, "gap_eV": {"r²SCAN+rVV10": 4.34, "HSE06": 5.49}}}, "with the layers changing roles": {"motion": "The spacer layers turn polar as the polar ones turn into spacers. Halfway is the Pbcn structure, or the tetragonal one where the antipolar shift vanishes.", "no_band_to_a_reversed_state": "In r²SCAN+rVV10 the reversed state distorted past our own limits for counting it as that phase, or changed its variant. It ended 0.32 Å rms from the pure polar phase, with 5 atoms over 0.7 Å from its sites, and 45% of the way to the tetragonal phase."}, "across the cation planes": {"motion": "The threefold oxygens go on through a plane of cations, by the Pbcm structure. That moves charge the opposite way to the other two routes.", "barrier_meV_per_formula_unit": {"r²SCAN+rVV10": 156.3, "r²SCAN": 157.5, "PBEsol": 154.2, "LDA": 164.9, "HSE06": 168.4}, "polarisation_uC_per_cm2": {"r²SCAN+rVV10": 71.6, "r²SCAN": 72.2, "PBEsol": 71.9, "LDA": 73.2}, "reversed_state's_energy_meV_per_formula_unit": {"r²SCAN+rVV10": 60.6, "r²SCAN": 56.0, "PBEsol": 54.2, "LDA": 62.5}, "no_field": "In r²SCAN+rVV10, r²SCAN, PBEsol and LDA the band takes another way, or is too irregular for one.", "r²SCAN+rVV10": {"anions'_mean_travel_against_the_cations_A": 0.788, "effective_charge_of_an_anion_over_that_travel_e": -2.0, "images": {"charge_switched_uC_per_cm2": [0.0, 6.8, 14.8, 25.4, 38.5, 53.7, 68.2, 80.8, 90.7, 105.3, 117.5, 126.5, 137.4, 141.6, 143.2], "energy_meV_per_formula_unit": [0.0, 8.9, 34.4, 67.6, 95.2, 113.8, 134.7, 150.5, 155.9, 148.8, 141.1, 120.0, 92.9, 87.0, 60.6], "largest_force_left_eV_per_A": 0.05}}, "top": {"r²SCAN+rVV10": {"a_b_c_A": [5.273, 5.034, 5.138], "volume_per_cation_site_A3": 34.1, "by_element": {"La": {"coordination": 7.3, "bond_A": 2.433, "bader_charge_e": 2.15}, "Hf": {"coordination": 5.9, "bond_A": 2.098, "bader_charge_e": 2.7}, "Zr": {"coordination": 6.2, "bond_A": 2.136, "bader_charge_e": 2.67}, "Sc": {"coordination": 5.4, "bond_A": 2.097, "bader_charge_e": 2.12}, "O": {"coordination": 3.1, "bond_A": 2.114, "bader_charge_e": -1.35}}, "mean_anion_shifts_from_fluorite_A": {"tetragonal_along_a": 0.269, "polar_along_c": 0.703, "antipolar_along_c": 0.702}}, "gap_eV": {"r²SCAN+rVV10": 4.1, "HSE06": 5.18}}}}, "lowest_free_path_found": {"search": "PET-MAD relaxed 2 paths, towards 1 reversed state. The one that was kept, by its r²SCAN+rVV10 top, began as the route across the cation planes, taken by single rows of oxygen. It has 12 high summits in PET-MAD, of which r²SCAN+rVV10 refined 1.", "barrier_meV_per_formula_unit": {"r²SCAN+rVV10": 83.6, "r²SCAN": 80.4, "PBEsol": 77.0, "LDA": 84.5, "HSE06": 81.9}, "r²SCAN+rVV10": {"barrier_eV_per_cell": 2.68, "barrier_over_the_lowest_uniform_one": 0.53, "rows_of_oxygen_at_the_top": {"under a fifth of the way": 0, "on their way": 0, "over four fifths of the way": 8}}, "top": {"r²SCAN+rVV10": {"a_b_c_A": [5.273, 5.088, 5.124], "volume_per_cation_site_A3": 34.37, "by_element": {"La": {"coordination": 6.8, "bond_A": 2.37, "bader_charge_e": 2.13}, "Hf": {"coordination": 6.4, "bond_A": 2.117, "bader_charge_e": 2.71}, "Zr": {"coordination": 6.6, "bond_A": 2.147, "bader_charge_e": 2.68}, "Sc": {"coordination": 6.3, "bond_A": 2.15, "bader_charge_e": 2.12}, "O": {"coordination": 3.3, "bond_A": 2.138, "bader_charge_e": -1.35}}, "mean_anion_shifts_from_fluorite_A": {"tetragonal_along_a": 0.246, "polar_along_c": 0.955, "antipolar_along_c": 0.959}}, "gap_eV": {"r²SCAN+rVV10": 3.67, "HSE06": 4.79}}}, "changes": {"from": "Hf0.5Zr0.5O2, stress-free", "the barrier to uniform reversal across the cation planes, in meV per formula unit": {"r²SCAN+rVV10": 8.1, "r²SCAN": -4.3, "PBEsol": 1.8, "LDA": 16.6, "HSE06": -13.1, "methods_agree_on_the_sign": "no"}, "the barrier on the lowest free path found, in meV per formula unit": {"methods_agree_on_the_sign": "yes"}, "the polarisation that reverses across the cation planes, in μC/cm²": {"r²SCAN+rVV10": 4.3, "r²SCAN": 3.7, "PBEsol": 4.9, "LDA": 6.5, "methods_agree_on_the_sign": "yes"}}, "r²SCAN+rVV10_structure_at_the_top_across_the_cation_planes": {"cell_A": [[10.546, 0.0, 0.0], [0.0, 10.068, 0.0], [0.0, 0.0, 10.277]], "fractional_positions": {"La": "0.0021 0.9943 0.9678; 0.5027 0.4969 0.4665", "Hf": "0.0045 0.0147 0.4753; 0.9851 0.2464 0.7129; 0.0226 0.5102 0.4784; 0.9913 0.7295 0.2279; 0.2502 0.2266 0.4615; 0.2647 0.7383 0.4718; 0.4842 0.2416 0.2182; 0.4948 0.2235 0.7262; 0.5063 0.5158 0.9748; 0.4826 0.7460 0.2124; 0.7474 0.0135 0.7146; 0.7669 0.2432 0.9688; 0.7715 0.2470 0.4613; 0.7474 0.7299 0.9592", "Zr": "0.9888 0.2466 0.2173; 0.0189 0.5178 0.9601; 0.9828 0.7386 0.7177; 0.2334 0.0100 0.2020; 0.2351 0.0128 0.7283; 0.2662 0.2453 0.9607; 0.2378 0.5091 0.7272; 0.2772 0.7505 0.9612; 0.5237 0.0118 0.9838; 0.5152 0.0143 0.4606; 0.7374 0.0093 0.2272; 0.7341 0.5183 0.2218; 0.7309 0.5103 0.7059; 0.7635 0.7418 0.4654", "Sc": "0.2370 0.5390 0.2125; 0.4867 0.7416 0.7148", "O": "0.1350 0.1659 0.0965; 0.1234 0.1365 0.3434; 0.1160 0.1363 0.5954; 0.1295 0.1572 0.8383; 0.0923 0.4118 0.2333; 0.2003 0.4097 0.5210; 0.0556 0.4283 0.7305; 0.1898 0.4283 0.9527; 0.1215 0.6553 0.0869; 0.1257 0.6474 0.3475; 0.1224 0.6499 0.5923; 0.1295 0.6575 0.8401; 0.0571 0.9125 0.2044; 0.1686 0.9085 0.4883; 0.0752 0.9115 0.7552; 0.2141 0.9324 0.9894; 0.3809 0.1051 0.0938; 0.3706 0.0906 0.3388; 0.3744 0.1266 0.5905; 0.3891 0.0970 0.8498; 0.3730 0.3361 0.3568; 0.3323 0.3308 0.7776; 0.4185 0.3486 0.0556; 0.3750 0.6097 0.0892; 0.3692 0.6239 0.3353; 0.3614 0.6159 0.6012; 0.3819 0.5992 0.8441; 0.3075 0.8300 0.2105; 0.4321 0.8402 0.4817; 0.3214 0.8395 0.7564; 0.4643 0.8241 0.9913; 0.6267 0.1539 0.0919; 0.6286 0.1585 0.3396; 0.6266 0.1515 0.5886; 0.6347 0.1370 0.8446; 0.5769 0.4156 0.2444; 0.7108 0.4257 0.4954; 0.5589 0.4075 0.7125; 0.6786 0.4155 0.9853; 0.6182 0.6418 0.0953; 0.6303 0.6586 0.3384; 0.6360 0.6627 0.5987; 0.6238 0.6367 0.8445; 0.5567 0.9288 0.2297; 0.6877 0.9278 0.4581; 0.5881 0.9115 0.7231; 0.7123 0.9122 0.0315; 0.8650 0.1193 0.1007; 0.8817 0.1037 0.3432; 0.8714 0.1129 0.5892; 0.8729 0.1213 0.8344; 0.8202 0.3411 0.2458; 0.9567 0.3233 0.4796; 0.8121 0.3337 0.7247; 0.9383 0.3407 0.9886; 0.8731 0.6352 0.0908; 0.8852 0.5954 0.3489; 0.8806 0.6017 0.5930; 0.8747 0.6031 0.8429; 0.8388 0.8384 0.2928; 0.9056 0.8582 0.5697; 0.8409 0.8532 0.8290"}}, "notes_on_the_results": {"doubts": ["The cell that is listed as the polar phase is strongly distorted, and lies 30% of the way to the tetragonal phase. The other energies count from it."]}, "run_times": ["tighter r²SCAN+rVV10 relaxations of the phases in our DFT code, 12 runs (94 atoms): 91 to 320 s each on 8 vCPUs (Intel Xeon).", "one route's r²SCAN+rVV10 relaxations and elastic bands in our DFT code, with starts and steps from PET-MAD, 3 runs (94 atoms): 379 to 1,471 s each on 8 vCPUs (AMD EPYC, Intel Xeon).", "a search for paths with PET-MAD, and its r²SCAN+rVV10 saddles in our DFT code, 2 runs (94 atoms): 721 to 796 s each on 16 vCPUs (AMD EPYC).", "r²SCAN+rVV10 single points in our DFT code, with a search for lower electronic states and Bader charges (94 atoms): 2,568 s on 8 vCPUs (Intel Xeon).", "the phases, bands and saddle relaxed again in r²SCAN, in our DFT code, with steps from PET-MAD (94 atoms): 1,797 s on 8 vCPUs (Intel Xeon).", "tighter r²SCAN relaxations of the phases in our DFT code (94 atoms): 335 s on 8 vCPUs (AMD EPYC).", "r²SCAN single points in our DFT code, with a search for lower electronic states (94 atoms): 582 s on 8 vCPUs (AMD EPYC).", "the phases, bands and saddle relaxed again in PBEsol, in our DFT code, with steps from PET-MAD (94 atoms): 697 s on 8 vCPUs (AMD EPYC).", "tighter PBEsol relaxations of the phases in our DFT code (94 atoms): 157 s on 8 vCPUs (AMD EPYC).", "PBEsol single points in our DFT code, with a search for lower electronic states (94 atoms): 252 s on 8 vCPUs (Intel Xeon).", "the phases, bands and saddle relaxed again in LDA, in our DFT code, with steps from PET-MAD (94 atoms): 805 s on 8 vCPUs (Intel Xeon).", "tighter LDA relaxations of the phases in our DFT code (94 atoms): 167 s on 8 vCPUs (AMD EPYC).", "LDA single points in our DFT code, with a search for lower electronic states (94 atoms): 105 s on 8 vCPUs (AMD EPYC).", "HSE06 single points in our DFT code, with a search for lower electronic states (94 atoms): 2,409 s on 16 vCPUs (AMD EPYC).", "r²SCAN+rVV10 single points in our DFT code, with a search for lower electronic states and Berry phases (94 atoms): 2,028 s on 8 vCPUs (Intel Xeon).", "r²SCAN single points in our DFT code, with a search for lower electronic states and Berry phases (94 atoms): 1,276 s on 8 vCPUs (Intel Xeon).", "PBEsol single points in our DFT code, with a search for lower electronic states and Berry phases (94 atoms): 186 s on 8 vCPUs (AMD EPYC).", "LDA single points in our DFT code, with a search for lower electronic states and Berry phases (94 atoms): 200 s on 8 vCPUs (AMD EPYC).", "r²SCAN+rVV10 single points in our DFT code, with a search for lower electronic states, 2 runs (94 atoms): 185 to 256 s each on 8 vCPUs (AMD EPYC, Intel Xeon)."]}